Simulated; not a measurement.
{"formula": "MnAu4Ga", "space_group": "P-1", "property": "relaxed structure and formation energy", "method": {"name": "r²SCAN", "program": "our DFT code", "known_error": "On magnetic metals in our tests, it missed measured formation enthalpies by 0.08 eV per atom and volumes by 2% on average. Its competing phases and elements may have used any of our builds. Put on one zero, their energies agreed within 0.13 meV per atom in nine of ten, but about one magnetic run in fifty ended in another state."}, "notes": ["A learned potential took the relaxation's first steps, and DFT finished it. No distortion of lower symmetry was looked for, except any that an order of spins or orbitals brings, so the crystal may be unstable against one.", "The values with spin–orbit coupling rest on a further run, with no atom moved and the spins started along c. All the others leave it out. In our tests on six compounds, our DFT code and VASP differed by 0.01 eV per atom on average in the coupling's effect on the formation energy.", "The hull is built from a list of measured and predicted phases of these elements, in the same method. Most of those were relaxed by a learned potential and then loosely by DFT, which in a few left the potential's cell as it was.", "In our tests the cohesive energies of 22 transition metals missed by 0.4 eV per atom on average, and a compound carries its elements' errors in proportion.", "The states at the Fermi level are averaged over about 0.1 eV.", "A label such as Au1 counts that element's sites, in the structure's order.", "The formation energy is relative to antiferromagnetic δ-Mn (lower in r²SCAN than its usual form), fcc Au and α-Ga.", "Our list of phases has no other structure of this formula, so none was compared.", "r²SCAN can give a metal moments that are too large, or that the real one lacks, and can choose the wrong order."], "values": {"formation_energy_eV_per_atom": -0.179, "energy_above_hull_meV_per_atom": 53, "cohesive_energy_eV_per_atom": 3.47, "band_gap_eV": 0.0, "states_at_fermi_level_per_eV_per_atom": 0.3, "unenhanced_sommerfeld_coefficient_mJ_per_K2_per_mol_of_atoms": 0.71, "density_g_per_cm3": 14.85, "volume_Å3_per_atom": 17.0, "magnetic_order": "antiferromagnetic", "kind_of_order_is_decided_in_this_method": true, "net_moment_μB_per_formula_unit": 0.0, "formation_energy_with_spin_orbit_eV_per_atom": -0.189, "band_gap_with_spin_orbit_eV": 0.0, "states_at_fermi_level_with_spin_orbit_per_eV_per_atom": 0.3, "dimensions_of_bonding": 3, "is_polar": false, "nearest_neighbours_Å": {"Au–Ga": 2.64, "Mn–Au": 2.73}, "neighbours": {"Mn": "10 Au (9 at 2.73 to 2.89 and 1 at 3.30 Å) and 2 Ga at 3.14 and 3.22 Å", "Au1": "3 Ga (1 at 2.67, 1 at 2.81 and 1 at 3.03 Å), 3 Mn (1 at 2.74, 1 at 2.79 and 1 at 2.89 Å) and 6 Au at 2.84 to 3.17 Å", "Au2": "2 Mn at 2.73 and 2.74 Å, 1 Ga at 2.74 Å and 8 Au at 2.82 to 3.22 Å", "Au3": "2 Ga at 2.64 and 2.96 Å, 8 Au at 2.82 to 3.22 Å and 2 Mn at 2.83 and 3.30 Å", "Au4": "3 Ga (1 at 2.70, 1 at 2.82 and 1 at 2.84 Å), 3 Mn (1 at 2.73, 1 at 2.87 and 1 at 2.89 Å) and 6 Au at 2.84 to 3.07 Å [distorted anticuboctahedron]", "Ga": "9 Au at 2.64 to 3.03 Å and 2 Mn at 3.14 and 3.22 Å"}, "shortest_distances_of_other_pairs_Å": {"Ga–Ga": 3.36, "Mn–Mn": 3.77}, "lowest_mixture_of_other_formulas": [{"formula": "Au3Ga2", "space_group": "Pnma", "share_of_atoms": 0.417, "formation_energy_eV_per_atom": -0.187, "structure_is_from": "Alexandria"}, {"formula": "MnAu2", "space_group": "I4/mmm", "share_of_atoms": 0.375, "formation_energy_eV_per_atom": -0.299, "structure_is_from": "the Materials Project"}, {"formula": "MnAu4", "space_group": "I4/m", "share_of_atoms": 0.208, "formation_energy_eV_per_atom": -0.199, "structure_is_from": "the Materials Project"}], "energy_above_that_mixture_meV_per_atom": 53}, "structure": {"cell": {"a": 5.678, "b": 5.634, "c": 7.068, "alpha": 88.62, "beta": 108.09, "gamma": 107.79}, "sites": [["Mn", "2i", 0.0588, 0.323, 0.3051], ["Au", "2i", 0.0386, 0.8251, 0.3477], ["Au", "2i", 0.2627, 0.518, 0.0122], ["Au", "2i", 0.2629, 0.017, 0.0289], ["Au", "2i", 0.4052, 0.6376, 0.6273], ["Ga", "2i", 0.4264, 0.1415, 0.67]], "relaxed_in": "r²SCAN", "before_relaxation": {"source": "a calculated one from the Alexandria database", "space_group": "P-1", "cell": {"a": 5.67, "b": 5.674, "c": 7.058, "alpha": 90.32, "beta": 105.9, "gamma": 106.43}, "sites": [["Mn", "2i", 0.0623, 0.3121, 0.2996], ["Au", "2i", 0.041, 0.8156, 0.3483], ["Au", "2i", 0.2636, 0.5324, 0.0101], ["Au", "2i", 0.2654, 0.0325, 0.0315], ["Au", "2i", 0.3971, 0.6261, 0.6272], ["Ga", "2i", 0.4239, 0.1326, 0.6683]]}}, "notes_on_the_results": {"notes": ["Its electrons could fill whole bands, but these overlap the next by at least 1.27 eV."]}, "run_times": {"relaxation_and_ground_state": ["The learned potential PET-OMat, first guess at the structure, which DFT may not use (12 atoms): 11 s on 4 vCPUs (AMD EPYC).", "Our DFT code, r²SCAN single point (12 atoms, 48 k-points, spin-polarised): 24 s on 4 vCPUs (Intel Xeon).", "Our DFT code, r²SCAN single point, 23 runs (spin-polarised): from 15 s (12 atoms, 192 k-points, light settings) to 67 s (24 atoms, 240 k-points) on 16 vCPUs, summing to 12 min.", "Our DFT code, r²SCAN relaxation, 4 runs (spin-polarised): from 62 s (12 atoms, 240 k-points, 7 steps) to 1.9 min (24 atoms, 96 k-points, 8 steps) on 16 vCPUs, summing to 5.8 min.", "Our DFT code, r²SCAN single point with band energies (24 atoms, 240 k-points, bands at 314 k-points, spin-polarised): 4.0 min on 16 vCPUs (AMD EPYC).", "Our DFT code, r²SCAN single point with density of states (24 atoms, 60 k-points, 480-point k-mesh for the density of states, spin-polarised): 1.8 min on 16 vCPUs (AMD EPYC).", "Our DFT code, r²SCAN+SOC single point with density of states (24 atoms, 60 k-points, 480-point k-mesh for the density of states): 6.4 min on 16 vCPUs (AMD EPYC).", "Together these used 8.1 vCPU-hours."]}}